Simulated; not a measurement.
{"formula": "CaRh2Ga2", "space_group": "I4/mmm", "property": "relaxed structure and formation energy", "method": {"name": "r²SCAN", "program": "dft", "known_error": "On alloys and other crystals with few anions or none in our tests, it missed measured formation enthalpies by 0.05 eV per atom and volumes by 1.5% on average. Its competing phases and elements may have used one too. Put on one zero, their energies agreed within 0.13 meV per atom in nine of ten, but about one magnetic run in fifty ended in another state."}, "notes": ["A learned potential took the relaxation's first steps, and DFT finished it. No distortion of lower symmetry was looked for, except any that an order of spins or orbitals brings, so the crystal may be unstable against one.", "The hull is built from a list of measured and predicted phases of these elements, in the same method. Most of those were relaxed by a learned potential and then loosely by DFT, which in a few left the potential's cell as it was.", "In our tests the cohesive energies of 22 transition metals missed by 0.4 eV per atom on average, and a compound carries its elements' errors in proportion.", "The states at the Fermi level are averaged over about 0.1 eV.", "The formation energy is relative to fcc Ca, fcc Rh and α-Ga."], "values": {"formation_energy_eV_per_atom": -0.777, "energy_above_hull_meV_per_atom": 0, "cohesive_energy_eV_per_atom": 4.51, "band_gap_eV": 0.0, "states_at_fermi_level_per_eV_per_atom": 0.25, "unenhanced_sommerfeld_coefficient_mJ_per_K2_per_mol_of_atoms": 0.58, "density_g_per_cm3": 7.06, "volume_Å3_per_atom": 18.12, "magnetic_order": "none", "dimensions_of_bonding": 3, "is_polar": false, "nearest_neighbours_Å": {"Rh–Ga": 2.44, "Ca–Rh": 3.27}, "neighbours": {"Ca": "8 Rh at 3.27 Å and 8 Ga at 3.30 Å", "Rh": "4 Ga at 2.44 Å, 4 Rh at 3.03 Å and 4 Ca at 3.27 Å", "Ga": "4 Rh at 2.44 Å, 1 Ga at 2.60 Å and 4 Ca at 3.30 Å"}, "lowest_mixture_of_other_formulas": [{"formula": "CaRhGa", "space_group": "P4/nmm", "share_of_atoms": 0.6, "formation_energy_eV_per_atom": -0.764, "structure_is_from": "Alexandria"}, {"formula": "RhGa", "space_group": "Pm-3m", "share_of_atoms": 0.4, "formation_energy_eV_per_atom": -0.727, "structure_is_from": "the Materials Project"}], "energy_above_that_mixture_meV_per_atom": -28}, "structure": {"cell": {"a": 4.287, "c": 9.86}, "sites": [["Ca", "2a", 0, 0, 0], ["Rh", "4d", 0, 0.5, 0.25], ["Ga", "4e", 0, 0, 0.3681]], "relaxed_in": "r²SCAN", "before_relaxation": {"source": "a calculated one from the Open Quantum Materials Database", "space_group": "I4/mmm", "cell": {"a": 4.308, "c": 10.008}, "sites": [["Ca", "2a", 0, 0, 0], ["Rh", "4d", 0, 0.5, 0.25], ["Ga", "4e", 0, 0, 0.3693]]}}, "notes_on_the_results": {"notes": ["Learned potentials relaxed some other structures of this formula and put them higher, and DFT didn't calculate them, so one may still be lower. The nearest is in space group Fddd, and is estimated to lie about 30 meV per atom higher.", "The relaxed crystal is itself among the listed phases, one from OQMD.", "No lower state came from starting with parallel spins.", "Its electrons could fill whole bands, but these overlap the next by at least 0.96 eV."]}, "run_times": {"relaxation_and_ground_state": ["The learned potential PET-MAD, first guess at the structure, which DFT may not use (5 atoms): 10 s on 4 vCPUs (Intel Xeon).", "r²SCAN single point, 5 runs (5 atoms): from 7 s (400 k-points, light settings) to 11 s (972 k-points) on 4 vCPUs (AMD EPYC), summing to 47 s.", "r²SCAN relaxation (5 atoms, 400 k-points, 5 steps): 12 s on 4 vCPUs (AMD EPYC).", "r²SCAN single point with band energies (5 atoms, 512 k-points, bands at 210 k-points): 16 s on 4 vCPUs (AMD EPYC).", "Together these used 5.7 vCPU-minutes."]}}